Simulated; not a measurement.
{"formula": "Hg2CdS3", "space_group": "Cmc2_1", "property": "refractive index and optical absorption", "method": {"name": "r²SCAN+rVV10 by independent particles, moved to HSE06's gap, without excitons, local fields, phonons or spin–orbit coupling", "program": "dft", "known_error": "In our tests on 54 crystals with direct gaps over 1.2 eV, it missed the refractive index measured below the gap by 3% on average, while Abbe numbers were about a quarter too high, and absorption near the edge was often only half the measured."}, "notes": ["The onsets share the error of HSE06's gap. In our tests on 150 semiconductors to which it gave 1 to 4 eV, HSE06 missed the measured gap by 0.3 eV on average, and was up to about 1 eV too narrow in ionic ones."], "caution": "Some of these results are doubtful; see the notes after them.", "values": {"refractive_index_at_long_wavelengths": 2.66, "electronic_permittivity": 7.07, "refractive_index_at_589_nm": 2.68, "refractive_index_at_589_nm_by_polarisation": {"along a": 2.67, "along b": 2.67, "along c": 2.7}, "birefringence_at_long_wavelengths": 0.008, "birefringence_at_589_nm": 0.037, "abbe_number": null, "onset_of_direct_absorption_at_1_per_μm_eV": 1.06, "onset_above_band_gap_eV": 0.03, "onset_of_direct_absorption_at_10_per_μm_eV": 2.44, "direct_absorption_at_589_nm_per_μm": 8.4, "efficiency_of_an_ideal_solar_cell_0.5_μm_thick_by_direct_absorption_percent": 30.7}, "structure": {"cell": {"a": 12.475, "b": 7.204, "c": 6.789}, "sites": [["Hg", "8b", 0.1667, 0.1674, 0], ["Cd", "4a", 0, 0.3338, 0.4987], ["S", "4a", 0, 0.3359, 0.1254], ["S", "8b", 0.1655, 0.1673, 0.6227]], "relaxed_in": "r²SCAN+rVV10", "starting_structure": "a calculated one from the Alexandria database"}, "ground_state": {"method": "r²SCAN+rVV10", "program": "dft", "energy_above_hull_meV_per_atom": 32, "magnetic_order": "none"}, "notes_on_the_results": {"notes": ["Every transition is moved up by 0.62 eV, which makes the least direct gap 1.03 eV, as in HSE06. That is also its band gap.", "The transition across r²SCAN+rVV10's least direct gap, at Γ, is allowed: its Kane energy 2|p|²/m is 4.91 eV, as a mean over polarisations (7.4 along a, 7.4 along b and 0.00 along c). That is summed over the 2 transitions within about 0.03 eV of the lowest. Another strong transition lies only 0.09 eV higher, and isn't counted.", "Some polarisation reaches 1 per μm at 1.05 eV, and at 1.14 eV all of them do, a spread of 0.09 eV. By axis, it is first reached at 1.05 eV along a, 1.05 eV along b and 1.14 eV along c.", "Up to 8 eV, the mean ε₂, smoothed, has peaks of 6.8 at 4.7 eV and 8.7 at 7.5 eV.", "Light of 589 nm lies above the direct gap, so the index there is the real part of a complex one, which we haven't tested and which can change fast with the wavelength. The mean index doesn't rise from 656 nm to 486, where it is 2.70 and 2.68, so it has no Abbe number.", "Sunlight (AM1.5G) offers 46.5 mA/cm² above the band gap of 1.03 eV, of which a film 500 nm thick on a mirror, with no reflection at its front, absorbs 45.0. With only the radiative loss of a perfect absorber with that gap, a film's efficiency would be 30.7%. That is as uncertain as the absorption near the edge.", "The shift exceeds the gap that it corrects, so the strength of the absorption near the edge is uncertain. If p, d or f levels of Hg form a band edge, spin–orbit coupling mixes them, which can shrink the spread between polarisations.", "The remaining notes are on the crystal's structure and ground state.", "In r²SCAN+rVV10, a gap as narrow as this crystal's is often half the real one, or less."]}, "run_times": {"this_property": ["HSE06 single point (12 atoms, 64 k-points): 36 s on 16 vCPUs (AMD EPYC).", "r²SCAN+rVV10 single point with independent-particle optics, 2 runs (12 atoms, 120 k-points): 47 s (1 k-point for the optics, 16 empty bands) and 14 min (56 empty bands) on 4 vCPUs (AMD EPYC).", "Together these used 68 vCPU-minutes."]}}